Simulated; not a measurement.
{"formula": "FrNpTe2", "space_group": "P6_3/mmc", "property": "magnetic ground state among collinear orders", "method": {"name": "r²SCAN+rVV10", "program": "dft", "known_error": "On compounds of Ce, Yb and the actinides in our tests, it told rightly whether a magnet has a net moment or is an antiferromagnet in 29 of 41, and gave moments to 30 of 43 that have no magnetic order."}, "notes": ["The moments are spins alone, and a site's is that within a sphere whose radius is about 0.4 of its atom's shortest bond.", "The values with spin–orbit coupling rest on a further run, with no atom moved and the spins started along c. All the others leave it out. A small change in an actinide's spin doesn't show that the coupling matters little.", "Nearly all the compounds of Fr from which the hull is built are copies of like elements' compounds, so a missing competing phase is likelier than usual.", "A partly filled 5f shell has several states in r²SCAN, and a calculation can end in one that is up to 0.1 eV per atom above the lowest, with another gap and another ranking of the magnetic orders.", "The moments on neptunium are the spins alone, without the orbital moment, which opposes the spin and is usually as large or larger. The real moments on neptunium, and their order, may be quite different, or they may vanish.", "With moments on an open 5f shell, the gap in r²SCAN+rVV10 was typically one to two thirds of HSE06's in our tests, both without spin–orbit coupling, which may narrow them.", "With spin–orbit coupling a gap in r²SCAN+rVV10 is usually too narrow, so it needn't be nearer the real one than the gap without."], "caution": "Some of these results are doubtful; see the notes after them.", "values": {"magnetic_order": "ferromagnetic", "kind_of_order_is_decided_in_this_method": false, "net_moment_μB_per_formula_unit": 4.0, "magnetisation_T": 0.28, "site_moments_μB": {"Np": 3.86, "Te": -0.05}, "with_spin_orbit": {"sizes_of_spin_moments_μB": {"Np": 3.73}, "net_spin_moment_μB_per_formula_unit": 3.88}, "without_it_on_the_same_k_points": {"sizes_of_spin_moments_μB": {"Np": 3.86}, "net_spin_moment_μB_per_formula_unit": 4.0}, "list_of_orders_from_another_structure_or_filling": [{"order": "spins opposed in 2/3 of the Np–Np pairs at 4.63 Å and all at 9.03 Å", "energy_meV_per_magnetic_atom": -450}, {"order": "spins opposed in 2/3 of the Np–Np pairs at 4.63 Å and half at 9.03 Å", "energy_meV_per_magnetic_atom": -449}, {"order": "spins opposed in 2/3 of the Np–Np pairs at 4.63 Å and none at 9.03 Å", "energy_meV_per_magnetic_atom": -448}, {"order": "spins opposed in none of the Np–Np pairs at 4.63 Å and all at 9.03 Å", "energy_meV_per_magnetic_atom": -0.1}, {"order": "parallel spins", "energy_meV_per_magnetic_atom": 0}]}, "structure": {"cell": {"a": 4.627, "c": 18.071}, "sites": [["Fr", "2c", "1/3", "2/3", 0.25], ["Np", "2a", 0, 0, 0], ["Te", "4f", "1/3", "2/3", 0.5959]], "relaxed_in": "r²SCAN+rVV10", "starting_structure": "a guess, made by putting other elements into another crystal's structure, with its cell estimated from like compounds, by learned potentials and a fit to DFT's volumes"}, "ground_state": {"method": "r²SCAN+rVV10", "program": "dft", "energy_above_hull_meV_per_atom": 0}, "notes_on_the_results": {"notes": ["By their coarse meshes of k-points, the list's energies can be several meV off.", "The magnetic order is undecided, since an order that lay near or below parallel spins in rougher runs has no final run on this structure. The values are for the lowest that has one.", "This is the lowest state found from six collinear starts. The list's distances and energies, per Np, are from rougher runs with fewer k-points, on the structure to which parallel spins first relaxed. With the two compared states relaxed and with the full k-points, the best other state lies 21 meV per Np higher. The list leaves out further states, from 0.0 up. In the list, the states at −0.1 and 0 are metals.", "Parallel spins gain 453 meV per Np by a distortion that changes the crystal's symmetry, to which an opposed order led. Much of that gain may come from another filling of the f orbitals, and not from the atoms' moves.", "A distortion to a lower symmetry strains the crystal by up to 0.2% and shifts atoms by up to 0.02 Å, which is averaged out in the structure that is given.", "Another order, which lay 0.1 meV per Np below parallel spins in the rougher runs, has no final run on this state's structure. So their lead may be smaller.", "The list is from before parallel spins gained 453 meV per Np, so its differences hold much of that gain, and aren't couplings of the spins."]}}